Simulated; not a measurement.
{"title": "Selective deposition: the packing of a layer of Si(nBu)(OH)₃ [butyltrihydroxysilane] on bare Cu(111)", "series": [{"series": "Selective deposition: a layer of Si(nBu)(OH)₃ [butyltrihydroxysilane] on each surface", "what_changes": "the surface"}, {"series": "Selective deposition: a layer of each inhibitor on bare Cu(111)", "what_changes": "the inhibitor"}], "layer": "a layer of SiC₄H₁₁O₃ from Si(nBu)(OH)₃, held by O–Cu bonds", "equation": "Si(nBu)(OH)₃ → SiC₄H₁₁O₃* + ½ H₂", "notation": "A star marks what is bound to the surface.", "method": {"slab": "The slab was cut from the bulk crystal, with 4 atomic layers. The lowest 2 are held at the bulk's places. Its pattern was then repeated in a wider cell. For this record DFT relaxed all but the 54 held atoms of the slab's 108 (Cu₁₀₈), in a periodic cell of 13.08 by 13.08 Å at 120° (1.48 nm²) that is 27.5 Å high.", "dft": "Plane-wave PAW DFT, with a cutoff of 540 eV (around which the plane waves fade out), a 2×2 mesh of k-points shifted from Γ by 0.5 and 0.5 of a step, Gaussian smearing of 0.2 eV and a dipole correction. Each gas is one molecule in a box, at the same cutoff. Structures were converged on r²SCAN+rVV10's own forces, nearly always to 0.04 eV/Å, and to 0.1 unless a doubt says otherwise, by our optimiser, in which a learned potential only chooses the next point. Each energy is then a single point with a search for lower electronic states, magnetic ones included. The values in optB88-vdW, rev-vdW-DF2 and RPBE are such single points on r²SCAN+rVV10's structures, and not those methods' own minima or saddles. RPBE has no dispersion term, so can put a state that dispersion binds, as it does a large adsorbed molecule, far too high.", "form": "Its form is the product of a first reaction on the clean face: scission of its O–H bond. The hydrogen that it leaves on the face is taken to go as H₂, with no barrier calculated. The fragment may well go on to lose more, which this layer leaves out.", "search": "Molecules were added one at a time, from 885 starts in all, which the potential PET-MAD (PET-MAD-S 1.6, learned from r²SCAN without spin), with D3(BJ) added, relaxed and ranked. The molecules could change their sites, and evenly spaced starts were tried too. The best were also annealed from 450 K with a second learned potential. At each listed coverage DFT took a few steps from the best few of each search, and relaxed the lowest. A lower packing may exist.", "lower_forms": "In r²SCAN+rVV10, the search for a precursor's reactions on this layer found the cell with 7 molecules 0.15 eV lower and the layer with a hole 0.91 eV lower. In r²SCAN+rVV10, the search for a molecule's loss from this layer found the cell with 8 molecules 0.34 eV lower. DFT relaxed each such form, in which molecules or protons have moved. The energies below are the lowest forms', but the structures, their other properties and the run times are the first search's. RPBE wasn't run on all those forms, so some energies lack it."}, "known_errors": ["This method's transition states missed our check against measurements: r²SCAN+rVV10 put 18 of 19, mostly of small molecules on silicon and metals, lower against the gas than experiments do, and was off by 0.38 eV on average (76% of their mean size, or 3.7 decades in a rate at 250 °C), and rev-vdW-DF2 by 0.30 eV (59%). A second check judged r²SCAN+rVV10's mean errors by pass marks that we fixed beforehand. Its measurements are mostly of small molecules, and its desorptions mostly of weakly bound ones, near 200 K. The 55 free-energy barriers to desorption from metals were 22% off, mostly too high, which passes, but is no better than guessing one value for all (rev-vdW-DF2 was 30% off, mostly too low, and misses). Without Au and Ag r²SCAN+rVV10's error is 32%, which would miss. The 31 on bare oxides and graphite were 18% off, which passes (rev-vdW-DF2 was 29% off, and misses). The 20 prefactors of desorption were 1.5 decades off, mostly too high, which only just passes, but is no better than guessing one value for all. The 16 free-energy barriers to a first reaction on metals were 26% off, mostly too low, which misses (rev-vdW-DF2 was 26% off, mostly too low, and misses). The 14 free-energy barriers to a layer's decomposition on metals were 51% off, mostly too high, which misses, and is no better than guessing one value for all (rev-vdW-DF2 was 50% off, and misses). The worst was four times too high, in a perfect layer that left its fragments no free site, and 3 more layers gave no value. The 10 chances that a precursor reacts at a collision were 4.2 decades off, too high in 8, which misses, and is no better than guessing one value for all (rev-vdW-DF2 was 4.0 decades off, too high in 8, and misses). About half of those references are our estimates from the dose that saturates a face, whereas the calculation is for its best site. The 12 chances that H₂ or CH₄ reacts at a collision with a metal were 1.6 decades off, too high in 12, which passes (rev-vdW-DF2 was 1.0 decades off, too high in 10, and passes). The 43 full layers' densities were 27% off, which misses. On metals the outcome was right for 42 of 43 molecules that react on heating, and 18 of 27 that leave whole, which misses. Another 5 of its slowest cases hadn't ended. No rate was checked for a precursor of Mo, Ru or Hf, on a native oxide, or for any precursor on a layer.", "Of 30 random early layers that were searched again, twice as hard and from another seed, 28 (nine on conductors) were compared in r²SCAN+rVV10, as the other two had since been given another form. The full layer's count changed in 10 (36%), by one molecule in seven and by two in three, so its density is rough. At the same coverage the mean energy of adding moved by 0.05 eV on average (4% of its mean size), either way. The first molecule's moved by over 0.1 eV in five, and by 0.69 eV (32%) at most.", "Every molecule takes one form, that of the first on the clean face, and counts only if it lies about as close to the face as that. Later reactions, such as further bonds to the face or cross-links, are left out, as are the barriers to adding each molecule. The cell holds a whole number of molecules, so the density comes in steps of 0.67 per nm². A real layer has disorder and gaps that so small a cell can't show.", "Energies are electronic ones, extrapolated to no smearing, with no zero-point, thermal or entropy terms and no spin–orbit coupling. They hold for this slab and coverage, and the slab's size wasn't varied for this case.", "These are calculated steps on ideal slabs, and no forecast of whether or where a film grows, even where the methods agree. A rule that we built on such steps called 22 of 50 published cases of selective deposition rightly (44%), where always saying “no selectivity” gets 25."], "coverages": {"about": "An energy of adding is the equation's, for each molecule that was added since the row before, and is negative where that is favourable. Heights are those of each molecule's top atom above the clean face's four highest heavy atoms. The hidden share and the widest opening (a circle's diameter) are of the molecules' van der Waals spheres, seen from straight above. The spacing is the mean distance to the nearest molecule's foot. Charges are Bader's, for each molecule's largest fragment. All but the energies are r²SCAN+rVV10's.", "in_order": [{"molecules": 0, "per_nm2": 0.0, "dipole_e_Å": 0.01, "work_function_eV": 4.94}, {"molecules": 1, "per_nm2": 0.7, "energy_of_adding_eV": {"r²SCAN+rVV10": -1.2, "rev-vdW-DF2": -0.73, "optB88-vdW": -0.9, "RPBE": 0.8}, "bonds_to_the_face": {"O–Cu": {"for_each_molecule": 4.0, "mean_Å": 2.09}}, "heights_Å": [4.8], "spacing_Å": 13.1, "hidden_share": 0.29, "widest_opening_Å": 7.9, "charge_e": -0.65, "dipole_e_Å": 0.47, "work_function_eV": 4.38}, {"molecules": 2, "per_nm2": 1.3, "bonds_to_the_face": {"O–Cu": {"for_each_molecule": 3.5, "mean_Å": 2.06}}, "heights_Å": [4.6, 4.9], "spacing_Å": 4.0, "hidden_share": 0.55, "widest_opening_Å": 6.7, "charge_e": -0.66, "dipole_e_Å": 0.74, "work_function_eV": 4.06}, {"molecules": 3, "per_nm2": 2.0, "bonds_to_the_face": {"O–Cu": {"for_each_molecule": 3.3, "mean_Å": 2.09}}, "heights_Å": [4.6, 4.6, 5.2], "spacing_Å": 4.3, "hidden_share": 0.81, "widest_opening_Å": 3.5, "charge_e": -0.68, "dipole_e_Å": 0.86, "work_function_eV": 3.92}, {"molecules": 4, "per_nm2": 2.7, "bonds_to_the_face": {"O–Cu": {"for_each_molecule": 3.0, "mean_Å": 2.07}}, "heights_Å": [4.6, 4.6, 5.8, 7.4], "spacing_Å": 4.7, "hidden_share": 0.95, "widest_opening_Å": 1.2, "charge_e": -0.67, "dipole_e_Å": 0.71, "work_function_eV": 4.09}, {"molecules": 5, "per_nm2": 3.4, "bonds_to_the_face": {"O–Cu": {"for_each_molecule": 3.0, "mean_Å": 2.09}}, "formulas_after_protons_moved": {"SiC₄H₁₁O₃": 3, "SiC₄H₁₂O₃": 1, "SiC₄H₁₀O₃": 1}, "heights_Å": [5.2, 6.7, 7.1, 8.0, 8.4], "spacing_Å": 4.5, "hidden_share": 0.98, "widest_opening_Å": 1.0, "charge_e": -0.65, "dipole_e_Å": 0.95, "work_function_eV": 3.81}, {"molecules": 6, "per_nm2": 4.0, "bonds_to_the_face": {"O–Cu": {"for_each_molecule": 2.3, "mean_Å": 2.06}}, "heights_Å": [5.2, 7.8, 8.4, 8.5, 8.6, 8.6], "spacing_Å": 4.3, "hidden_share": 0.99, "widest_opening_Å": 0.4, "charge_e": -0.66, "dipole_e_Å": 0.84, "work_function_eV": 3.93}, {"molecules": 7, "per_nm2": 4.7, "bonds_to_the_face": {"O–Cu": {"for_each_molecule": 2.4, "mean_Å": 2.08}}, "heights_Å": [7.8, 8.4, 8.6, 8.7, 8.7, 8.8, 9.0], "spacing_Å": 4.3, "hidden_share": 1.0, "widest_opening_Å": 0.4, "charge_e": -0.65, "dipole_e_Å": 0.91, "work_function_eV": 3.84}, {"molecules": 8, "per_nm2": 5.4, "is": "the full layer", "energy_of_adding": "In r²SCAN+rVV10 it's -1.21 eV between the first search's packings, and -1.40 between the lowest forms found. What lowered one of the two cells may lower the other too, so it probably lies between those.", "bonds_to_the_face": {"O–Cu": {"for_each_molecule": 2.4, "mean_Å": 2.07}}, "formulas_after_protons_moved": {"SiC₄H₁₁O₃": 6, "SiC₄H₁₂O₃": 1, "SiC₄H₁₀O₃": 1}, "heights_Å": [8.6, 8.6, 8.9, 8.9, 9.0, 9.0, 9.0, 9.3], "spacing_Å": 3.7, "hidden_share": 1.0, "widest_opening_Å": 0.0, "charge_e": -0.65, "dipole_e_Å": 0.77, "work_function_eV": 4.0}, {"molecules": 9, "per_nm2": 6.1, "is": "one more than the full layer", "energy_of_adding": "In r²SCAN+rVV10 it's +2.54 eV between the first search's packings, and +2.89 between the lowest forms found. What lowered one of the two cells may lower the other too, so it probably lies between those.", "bonds_to_the_face": {"O–Cu": {"for_each_molecule": 2.2, "mean_Å": 2.05}}, "formulas_after_protons_moved": {"SiC₄H₁₁O₃": 7, "SiC₄H₁₂O₃": 1, "SiC₄H₁₀O₃": 1}, "heights_Å": [9.0, 9.0, 9.0, 9.1, 9.2, 9.3, 9.3, 9.4, 9.6], "spacing_Å": 3.5, "hidden_share": 1.0, "widest_opening_Å": 0.0, "charge_e": -0.64, "dipole_e_Å": 0.7, "work_function_eV": 4.08}]}, "full_layer": {"criterion": "By our own criterion the layer is full once further molecules would each gain over 0.5 eV less than the first, on average. That is the least limit that we use.", "molecules": 8, "per_nm2": 5.4, "count_by_each_method_among_the_listed_coverages": {"r²SCAN+rVV10": 8, "rev-vdW-DF2": 8, "optB88-vdW": 8}}, "values": [{"quantity": "the energy of adding the first molecule", "eV": {"r²SCAN+rVV10": -1.2, "rev-vdW-DF2": -0.73, "optB88-vdW": -0.9, "RPBE": 0.8}, "agreement": "The slab's 3 methods with dispersion agree on the sign, and span 0.47 eV, or 39% of r²SCAN+rVV10's value. RPBE, without dispersion, has the opposite sign to r²SCAN+rVV10."}, {"quantity": "the mean energy of adding a molecule, up to the full layer", "eV": {"r²SCAN+rVV10": -1.47, "rev-vdW-DF2": -1.1, "optB88-vdW": -1.37, "RPBE": 0.92}, "agreement": "The slab's 3 methods with dispersion agree on the sign, and span 0.37 eV, or 25% of r²SCAN+rVV10's value. RPBE, without dispersion, has the opposite sign to r²SCAN+rVV10."}], "notes": ["On a 3×3 mesh of k-points, r²SCAN+rVV10 moves the first molecule's energy by +0.01 eV (1%).", "On a 3×3 mesh of k-points, r²SCAN+rVV10 moves the full layer's mean energy by -0.01 eV (0%)."], "structure": {"about": "The full layer as r²SCAN+rVV10 relaxed it, in Å, without the hydrogens on carbon. The vacuum lies along +z.", "cell_in_the_plane": [[13.08, 0.0], [-6.54, 11.33]], "molecules": ["Si 2.48 3.99 15.07; C 4.16 3.46 20.32; C 3.91 4.35 19.11; C 3.36 3.59 17.91; C 3.15 4.52 16.72; O 2.69 5.24 14.07; O 0.86 3.64 15.15; H 0.70 2.20 14.61; O 3.01 2.57 14.40; H 3.86 2.16 14.74", "Si 5.92 -1.70 14.86; C 5.96 -1.15 20.28; C 6.75 -1.27 19.00; C 5.89 -1.26 17.74; C 6.76 -1.40 16.49; O 5.95 -0.47 13.80; O 4.33 -2.09 15.11; H 4.07 -2.97 14.67; O 6.57 -3.01 14.08; H 7.36 -3.46 14.54", "Si 6.31 2.80 15.08; C 8.14 1.98 20.14; C 7.82 2.97 19.03; C 7.19 2.34 17.79; C 6.88 3.41 16.74; O 5.37 3.92 14.28; O 5.23 1.56 15.30; H 5.46 0.77 14.73; O 7.49 2.32 14.12; H 8.39 1.42 14.76", "Si 3.20 8.60 14.91; C 4.44 7.85 20.17; C 4.46 8.78 18.96; C 3.91 8.14 17.69; C 3.97 9.12 16.51; O 2.35 9.83 14.21; O 2.10 7.40 15.18; H 2.35 6.50 14.73; O 4.19 8.03 13.75; H 4.99 6.97 14.49", "Si -2.45 1.25 14.95; C -1.20 0.91 20.26; C -1.29 1.78 19.01; C -1.74 1.02 17.77; C -1.75 1.91 16.53; O -2.47 2.40 13.79; O -4.00 0.78 15.22; H -4.16 -0.58 14.65; O -1.76 -0.11 14.30; H -0.93 -0.52 14.68", "Si -5.92 6.72 15.07; C -4.29 6.39 19.74; C -3.93 7.50 18.76; C -4.11 7.14 17.29; C -5.57 7.02 16.86; O -5.60 7.99 14.13; O -7.52 6.32 15.00; H -7.68 4.88 14.57; O -5.23 5.36 14.42; H -4.31 5.09 14.68", "Si 1.47 0.10 15.14; C 2.30 -0.67 20.47; C 2.32 0.29 19.29; C 1.97 -0.35 17.95; C 1.92 0.69 16.83; O 0.64 1.24 14.28; O 0.44 -1.16 15.19; H 0.67 -2.07 14.73; O 2.79 -0.29 14.24; H 3.39 -1.02 14.60", "Si -1.71 5.88 14.75; C 0.09 5.13 19.88; C -0.13 6.09 18.72; C -0.85 5.46 17.52; C -0.96 6.46 16.37; O -2.56 7.00 13.91; O -2.80 4.66 15.08; H -2.64 3.80 14.60; O -0.52 5.30 13.78; H 0.28 4.29 14.63"], "atoms_of_the_face_that_they_are_bonded_to": "Cu -1.43 4.94 12.03; Cu -1.44 2.46 12.11; Cu 2.91 5.02 12.16; Cu 0.70 1.22 12.20; Cu 2.92 2.49 12.25; Cu 5.13 3.78 12.22; Cu 2.88 -0.04 12.18; Cu 7.30 2.48 12.18; Cu -1.49 10.09 12.08; Cu 7.21 -0.03 12.17; Cu -3.59 6.29 12.20; Cu -1.51 7.56 12.15; Cu 0.69 8.71 12.11; Cu 2.80 10.06 12.17; Cu 11.59 -0.07 12.19; Cu 0.70 6.20 12.15; Cu 2.93 7.50 12.09; Cu 5.09 8.78 12.13; Cu 7.30 7.59 12.19"}, "run_times": ["search for a layer's packing with the learned potential PET-MAD and D3(BJ), 9 runs (127 to 279 atoms): 282 to 1,788 s each on 32 vCPUs (AMD EPYC, Intel Xeon).", "r²SCAN+rVV10 relaxation, with the learned potential PET-MAD choosing the steps, 3 runs (108 to 241 atoms): 101 to 3,444 s each on 16 vCPUs (AMD EPYC, Intel Xeon).", "r²SCAN+rVV10 single point, with a search for lower electronic states, 12 runs (108 to 279 atoms): 909 to 2,720 s each on 16 vCPUs (AMD EPYC, Intel Xeon).", "anneals by molecular dynamics, and relaxations with a learned potential, and not DFT, 9 runs (127 to 279 atoms): 57 to 142 s each on one shared H100.", "r²SCAN+rVV10 start of a relaxation, with the learned potential PET-MAD choosing the steps, 45 runs (127 to 279 atoms): 119 to 2,449 s each on 16 vCPUs (AMD EPYC, Intel Xeon).", "r²SCAN+rVV10 relaxation of a molecule in the DFT code, with the learned potential PET-MAD choosing the steps, 2 runs (2 to 20 atoms): 11 to 125 s each on 8 vCPUs (AMD EPYC, Intel Xeon).", "r²SCAN+rVV10 single point of a molecule in the DFT code, with a search for lower electronic states, 2 runs (2 to 20 atoms): 20 to 53 s each on 8 vCPUs (AMD EPYC).", "search for a layer's weakest molecule with the learned potential PET-MAD and D3(BJ) (260 atoms): 257 s on 16 vCPUs (AMD EPYC).", "rev-vdW-DF2 single point, with a search for lower electronic states, 11 runs (108 to 279 atoms): 636 to 3,063 s each on 16 vCPUs (AMD EPYC, Intel Xeon).", "optB88-vdW single point, with a search for lower electronic states, 11 runs (108 to 279 atoms): 463 to 3,020 s each on 16 vCPUs (AMD EPYC, Intel Xeon).", "RPBE single point, with a search for lower electronic states, 11 runs (108 to 279 atoms): 474 to 3,052 s each on 16 vCPUs (AMD EPYC, Intel Xeon).", "rev-vdW-DF2 single point of a molecule in the DFT code, with a search for lower electronic states, 2 runs (2 to 20 atoms): 18 to 62 s each on 8 vCPUs (AMD EPYC, Intel Xeon).", "optB88-vdW single point of a molecule in the DFT code, with a search for lower electronic states, 2 runs (2 to 20 atoms): 16 to 60 s each on 8 vCPUs (AMD EPYC, Intel Xeon).", "RPBE single point of a molecule in the DFT code, with a search for lower electronic states, 2 runs (2 to 20 atoms): 9 to 45 s each on 8 vCPUs (AMD EPYC, Intel Xeon).", "r²SCAN+rVV10 single point, with a search for lower electronic states, 3 runs (108 to 260 atoms): 913 to 3,283 s each on 32 vCPUs (Intel Xeon)."]}